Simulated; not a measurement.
{"step": "NH3* + I* → NH2* + HI*", "face": "HfN(100)", "about": "Part of a network of reactions for the thermal atomic layer deposition of HfN on itself. The slab was cut from the crystal at rev-vdW-DF2's lattice (a = 4.529 Å), and is 6.9 Å thick, with its lowest 50% of atoms held and Hf and N outermost. In rev-vdW-DF2 it had the lowest surface energy of 6 endings with the film's own formula, of 6 low-index faces that aren't polar, each in its smallest cell. In rev-vdW-DF2's tests of this slab with Cl, CO and an adatom, a finer k-mesh than the energies' moved an energy of adsorption by up to 0.02 eV (1.1%), a wider cell (where the site was the same) by 0.01 eV (0.6%), and more held layers by 0.07 eV (3.0%), where the percentages are of those energies' mean size. Its low work function can bring the program's warning of density in the vacuum, but 7.5 Å more vacuum moved the energies of NH₃, NH₂ and Br by at most 0.001 eV (0.1% of their binding). Vibrations are taken on a rigid slab, so by the reduced mass the stretch of a bond to one of its N, other than H's, can be a quarter or more too low.", "method": "Plane-wave PAW DFT in our DFT code. rev-vdW-DF2 made the structures and vibrations, from starts that learned potentials proposed, and r²SCAN+rVV10, optB88-vdW and RPBE are single points on those structures. optB88-vdW is close kin to rev-vdW-DF2, so their agreement shows little, and RPBE has no dispersion, so it binds large fragments too weakly. A star marks what is adsorbed. Each fragment is alone in its cell on a clean face, where a film that grows is crowded and rough. Energies are electronic, with no zero-point energy unless they say so. The slab is Hf40N40, with its lowest 40 atoms held, in a cell of 1.03 nm² by 25 Å, with a dipole correction. Its k-mesh is 2×2 shifted for structures and 3×3 for energies, which are extrapolated from a Gaussian smearing of 0.2 eV. Each energy had a search for lower electronic states. rev-vdW-DF2's also tested for a magnet, and the other methods have spin only where it found one. Wavenumbers are with the slab held still, so by the reduced mass the stretch of a bond to one of its atoms is too low, by up to about half where that atom is much the lighter. Reactants and products are each at their lowest found, and apart, from runs that aren't among those timed here. Atoms count as bonded within 1.22 times the sum of their covalent radii plus 0.1 Å, and hollows of different stacking aren't told apart.", "search": "The learned potential PET-MAD began 18 scans and 40 guesses with the bonds half made, and refined the lowest, which it also tried at 24 other places. Another learned potential climbed from 32 copies of the lowest tops. DFT tried 3 of the lowest paths, and a lower one may exist. Moves between sites and conformers are taken to be faster than the step. One calculator jumped between all these structures, which is the likely cause of any warning on its trajectory's energy.", "known_errors": ["Against 15 barriers of small molecules on Ru, Rh, Ir and NiAl, derived from measurements (three are those of functionals that match molecular beams, one of them RPBE), the mean absolute error was 0.41 eV (46% of the mean size) in rev-vdW-DF2, 0.50 (55%) in r²SCAN+rVV10, 0.35 (39%) in optB88-vdW and 0.16 (18%) in RPBE. On average rev-vdW-DF2 put the 7 from the gas 0.56 eV (77%) too low, the 5 splittings on the surface 0.29 eV (31%) too low and the 3 recombinations 0.28 eV (22%) too high. In rev-vdW-DF2, 29 differences between them of over 0.2 eV (0.87 on average) were 58% off, and 86% had the right sign. So rev-vdW-DF2 missed our pass mark (0.2 eV and 25%, with differences under 50% off and 85% right in sign). RPBE met it. Trends between faces are barely tested. No measured case had a halogen, a precursor or a large ligand, or was on Mo or a silicide.", "A random 162 steps were searched again on PET-MAD alone, about three times as hard and from another seed. In rev-vdW-DF2 its top was over 0.1 eV lower (about 14% of a typical barrier) in 24, and that much higher in 11. Only 10 of the lower ones were converged saddles that lead to the products, and those were at most 0.5 eV lower.", "As a test of the program alone, VASP made r²SCAN+rVV10 single points on the same structures for 1099 steps of smaller fragments without spin. Its barriers differed from our DFT code's by a mean 0.004 eV (0.6% of their mean size), and by at most 0.03."], "outcome": "On the lowest proposed path DFT couldn't converge this step's saddle, so the barrier is only an estimate, which may be too high or too low. The top is no stationary point: DFT relaxed it with its reacting coordinates held where PET-MAD's path was highest, and with springs on any other bond within the adsorbate that was about to part. ", "in_rev-vdW-DF2": {"apart": {"NH3*": "N to 1 Hf", "I*": "I to 1 Hf", "NH2*": "N to 2 Hf"}, "at_the_top": {"bonds_to_the_slab_Å": {"N1–Hf(s)": [2.37, 2.39], "I5–Hf(s)": [3.13]}, "own_bonds_Å": {"N1–H3": 1.02, "N1–H4": 1.03, "H2–I5": 1.67}, "bader_charge_e": -0.83, "bader_charges_e": {"N1": -1.25, "H2": -0.06, "H3": 0.32, "H4": 0.31, "I5": -0.14}, "work_function_eV": {"clean": 2.87, "with_it": 2.96}, "d_band_centre_of_the_bonded_atoms_when_clean_eV": 1.44, "largest_move_of_a_slab_atom_Å": 0.19, "wavenumbers_cm-1": "437i 325i 23 44 67 192 234 381 542 709 843 1491 1591 3327 3420", "structure_Å": "N1 0.00 0.00 1.84; H2 -2.05 0.75 2.32; H3 -0.14 0.76 2.52; H4 0.26 -0.83 2.38; I5 -2.68 2.14 2.99; Hf(s) 1.44 0.48 0.03; Hf(s) -1.47 -0.48 0.02; Hf(s) -2.56 2.55 -0.11"}}, "notes": ["HI* has no energy, as it relaxed to H* + I*."], "doubts": ["Some of these results are doubtful; see the notes after them."], "notes_on_the_results": {"doubts": ["No minimum was found for HI on this face, so the barrier leaves out the products. With HI as a gas they lie 2.53 eV above the reactants in rev-vdW-DF2, and 0.52 eV above this top, so freeing it takes at least that much more.", "The minimum just before the top, with the reactants side by side, lies 0.20 eV below them apart, so the barrier from there is that much higher."]}, "run_times": ["a search for a fragment's poses with the learned potential PET-MAD (84 atoms): 91 s on 16 vCPUs (AMD EPYC).", "a search for a step's saddles with the learned potential PET-MAD (85 atoms): 1,936 s on 16 vCPUs (Intel Xeon).", "rev-vdW-DF2 search for a saddle and its ends in our DFT code, with the learned potential PET-MAD choosing the steps (85 atoms): 10,463 s on 16 vCPUs (Intel Xeon).", "rev-vdW-DF2 relaxation of a slab in our DFT code (80 atoms): 41 s on 16 vCPUs (AMD EPYC).", "rev-vdW-DF2 single point on a slab in our DFT code, with a search for lower electronic states, 3 runs (80 to 85 atoms): 50 to 663 s each on 16 vCPUs (AMD EPYC, Intel Xeon).", "r²SCAN+rVV10 single point on a slab in our DFT code, with a search for lower electronic states, 2 runs (80 to 85 atoms): 185 to 253 s each on 16 vCPUs (AMD EPYC).", "optB88-vdW single point on a slab in our DFT code, with a search for lower electronic states, 2 runs (80 to 85 atoms): 68 to 383 s each on 16 vCPUs (AMD EPYC, Intel Xeon).", "RPBE single point on a slab in our DFT code, with a search for lower electronic states, 2 runs (80 to 85 atoms): 60 to 87 s each on 16 vCPUs (AMD EPYC).", "searches for saddles and their ends with a learned potential, and not DFT (85 atoms): 19 s on one shared H100.", "rev-vdW-DF2 force constants of an adsorbate by finite differences in our DFT code (85 atoms): 817 s on 16 vCPUs (AMD EPYC)."]}